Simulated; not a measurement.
{"formula": "CsNa2Fe3(P2O7)2Cl", "space_group": "C2/c", "property": "magnetic ordering temperature, exchange couplings and magnons", "method": {"name": "r²SCAN+U (U = 2.5 eV on Fe) fit to collinear orders' energies, with a classical Monte Carlo", "program": "The DFT code and UppASD 6.0.2", "known_error": "On oxides and fluorides with a U it was mostly too low, and came within a quarter of the measured ordering temperature for 7 of 9 in our first test but only 1 of 11 in a second, where it gave 0.1 to 2 times the measured one, and it was far too high for a ferromagnetic iodide."}, "notes": ["These values belong to the calculated collinear order, which may well not be the real one, and another order would have others.", "The couplings are from the energies of collinear orders, with the relaxed crystal held. 18 runs were made, in cells of up to 100 atoms. The k-meshes have 8 to 24 points.", "The model leaves out anisotropy, which can hold a collinear order against a small gain.", "The Curie–Weiss temperature is much rougher than an ordering temperature, and can have the wrong sign where couplings compete.", "A coupling's neighbours are the number of such pairs that an atom of its first site has, on average.", "With the same couplings, quantum spins S would have mean-field and Curie–Weiss temperatures (S + 1)/S times as large as these classical ones.", "With a U the couplings and magnons may still be too strong. Classical spins order too low, which can hide that in the temperature.", "An element's sites are numbered as they come in the structure.", "The remaining notes are on the crystal's structure and ground state.", "In our tests on oxides, the gap in r²SCAN with a U missed measured ones by 0.5 eV on average, and was about as often too wide as too narrow.", "r²SCAN+U can choose the wrong magnetic order, or give one to a crystal that really has none."], "caution": "Some of these results are doubtful; see the notes after them.", "values": {"neel_temperature_K": null, "mean_field_temperature_K": null, "curie_weiss_temperature_K": -31, "model_keeps_the_order": false, "magnon_bandwidth_meV": null, "mean_spins_with_what_they_induce_μB": {"Fe1": 4.0, "Fe2": 4.0}, "chief_couplings": [{"pair": "Fe1–Fe2", "distance_Å": 3.62, "neighbours": 2, "spins": "half opposed", "J_meV": 0.18}, {"pair": "Fe1–Fe2", "distance_Å": 4.14, "neighbours": 2, "spins": "half opposed", "J_meV": 0.12}, {"pair": "Fe1–Fe2", "distance_Å": 6.7, "neighbours": 2, "spins": "half opposed", "J_meV": -0.37}, {"pair": "Fe2–Fe2", "distance_Å": 5.06, "neighbours": 1, "spins": "opposed", "J_meV": 0.09}, {"pair": "Fe2–Fe2", "distance_Å": 5.24, "neighbours": 2, "spins": "opposed", "J_meV": -0.08}, {"pair": "Fe2–Fe2", "distance_Å": 5.69, "neighbours": 1, "spins": "opposed", "J_meV": -2.8}, {"pair": "Fe1–Fe1", "distance_Å": 5.24, "neighbours": 2, "spins": "opposed", "J_meV": -9.0}]}, "structure": {"cell": {"a": 20.914, "b": 5.235, "c": 13.769, "beta": 118.62}, "sites": [["Cs", "4a", 0, 0, 0], ["Na", "8f", 0.221, 0.0349, 0.1517], ["Fe", "4e", 0, 0.5625, 0.25], ["Fe", "8f", 0.1543, 0.0111, 0.8432], ["P", "8f", 0.12, 0.4863, 0.6748], ["P", "8f", 0.1587, 0.4761, 0.4928], ["O", "8f", 0.0416, 0.4966, 0.6519], ["O", "8f", 0.1081, 0.4762, 0.0509], ["O", "8f", 0.119, 0.3714, 0.8859], ["O", "8f", 0.158, 0.1885, 0.4738], ["O", "8f", 0.155, 0.7754, 0.214], ["O", "8f", 0.1685, 0.2979, 0.2457], ["O", "8f", 0.2324, 0.4187, 0.0734], ["Cl", "4e", 0, 0.0375, 0.25]], "relaxed_in": "r²SCAN+U (U = 2.5 eV on Fe)", "starting_structure": "a measured one from the Crystallography Open Database"}, "ground_state": {"method": "r²SCAN+U", "program": "dft", "energy_above_hull_meV_per_atom": 0, "magnetic_order": "antiferromagnetic"}, "notes_on_the_results": {"notes": ["They are fitted to E = −Σ J e·e over pairs of unit vectors, so a positive J favours parallel spins. There are 11 couplings, out to 6.9 Å, which take in those of longer bonds. Of the couplings, 4 are too small to tell from none, and taken as none. The fit misses the energies by 0.02 meV per spin, where those energies span 8.4 meV per spin.", "All of one atom's couplings add up to: Fe1 +18.0, Fe2 +2.88 meV. In such a sum each counts as positive where it favours this order. In the model, parallel spins lie 8.0 meV per spin above this order, with the structure held.", "Cooled in UppASD, the model ends in a spiral or canted state, 0.28 meV per spin below this order. That gain is 6.6% of the cooled state's energy. In that state the Fe1–Fe2 pairs at 3.62 Å that are opposed in this order have a mean cosine of +0.02, and the Fe1–Fe2 pairs at 6.70 Å that are parallel in this order have a mean cosine of −0.99.", "In a classical Monte Carlo (UppASD) the cooled state orders at 5.3 K, against 70 K in mean field. Since that state isn't the collinear order that was calculated, neither of its temperatures is given as a value. In one direction its order has next to no stiffness, since its layers or chains are hardly coupled or since couplings cancel, and a lone layer or chain of such spins never quite orders. So the Monte Carlo's figure is only an estimate: the temperature at which the order spreads across the finite sample that was simulated, or across one of its layers. Whether and where the real crystal orders would depend on its anisotropy and on quantum fluctuations, which are left out."]}, "run_times": {"this_property": ["r²SCAN+U single point, 18 runs (spin-polarised): from 21 s (50 atoms, 24 k-points) to 89 s (100 atoms, 8 k-points) on 16 vCPUs, summing to 14 min.", "UppASD, classical Heisenberg Monte Carlo temperature scan with the model's ground state (12 spins and 44 couplings per cell, supercells of some thousands of spins): 89 s on 16 vCPUs (Intel Xeon).", "Together these used 4.0 vCPU-hours."]}}